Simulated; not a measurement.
{"formula": "Zn2P2S6", "space_group": "P-1", "property": "band gap", "method": {"name": "HSE06, without phonons or spin–orbit coupling, but for the values that name the coupling", "program": "dft", "known_error": "In our tests on 150 semiconductors to which it gave 1 to 4 eV, HSE06 missed the measured gap by 0.3 eV on average, and was up to about 1 eV too narrow in ionic ones."}, "notes": ["HSE06's band edges were sought on its k-mesh, at points where the ground state's bands lie at or near their edges, and where its own levels pointed to a narrower gap. So a place that symmetry doesn't fix is usually taken from those bands, and is only rough.", "Coordinates of k are in the reciprocal axes of the conventional cell."], "values": {"band_gap_eV": 3.77, "gap_type": "indirect", "valence_top_at": "zone-boundary point k = (0.5, 0, −0.5)", "conduction_bottom_at": "near k = (0.63, −0.29, 0.03)", "least_direct_gap_eV": 3.93, "least_direct_gap_at": "zone-boundary point k = (0.5, 0, −0.5)", "band_gap_with_spin_orbit_eV": 3.77}, "measured": ["Measured on ZnPS3 (C2/m): band gap 3.5 eV.", "Measured on ZnPS3 (C2/m): optical gap 3.4 eV."], "structure": {"cell": {"a": 5.964, "b": 6.075, "c": 7.211, "alpha": 99.45, "beta": 104.28, "gamma": 118.54}, "sites": [["Zn", "2i", 0.1631, 0.2561, 0.3784], ["P", "2i", 0.4621, 0.9334, 0.3346], ["S", "2i", 0.0854, 0.854, 0.19], ["S", "2i", 0.2476, 0.7691, 0.7253], ["S", "2i", 0.5046, 0.3922, 0.7094]], "relaxed_in": "r²SCAN+rVV10", "starting_structure": "a calculated one from the Alexandria database"}, "ground_state": {"method": "r²SCAN+rVV10", "program": "dft", "energy_above_hull_meV_per_atom": 1, "band_gap_eV": 3.07, "magnetic_order": "none"}, "notes_on_the_results": {"notes": ["Spin–orbit coupling doesn't change the gap in r²SCAN on this structure, and so is taken not to change HSE06's."]}, "run_times": {"this_property": ["HSE06 single point with band energies (10 atoms, 36 k-points, bands at 10 k-points): 13 s on 16 vCPUs (AMD EPYC).", "r²SCAN single point (10 atoms, 48 k-points): 6 s on 4 vCPUs (AMD EPYC).", "r²SCAN single point (10 atoms, 210 k-points): 11 s on 16 vCPUs (AMD EPYC).", "r²SCAN single point with band energies (10 atoms, 48 k-points, bands at 181 k-points): 9 s on 16 vCPUs (AMD EPYC).", "r²SCAN single point with band energies, 2 runs (10 atoms, 48 k-points): 8 s (bands at 15 k-points) and 11 s (bands at 68 k-points) on 4 vCPUs (AMD EPYC).", "r²SCAN+SOC single point with band energies (10 atoms, 48 k-points, with a search for the band edges over many further k-points): 9 s on 16 vCPUs (AMD EPYC).", "Together these used 13 vCPU-minutes.", "Of these, the runs added for a study of the band edges with spin–orbit coupling (methods run: r²SCAN, r²SCAN+SOC) used 9.4 vCPU-minutes.", "A calculation may also rest on runs that weren't added for it."]}}